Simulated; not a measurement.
{"formula": "Sr3CoTi2O9", "space_group": "P-3m1", "property": "surface energy and band edges", "of": {"face": "(0 0 0 1)", "termination": "half a plane of Co, with SrO3 at 1.09 Å beneath it as cut"}, "method": {"name": "r²SCAN+U (U = 2.3 eV on Co and 1.4 eV on Ti) on a slab", "program": "dft"}, "notes": ["The cut leaves half of one plane on each side, and a face that ends in a whole plane can have very different values.", "The cut breaks 23.3 Sr–O (2.70 Å) and 11.7 Co–O (1.88 Å) bonds per nm², for the two new faces together.", "In the slab, the orbitals that have a U started from the crystal's own filling. The free atoms were slightly shaken. The outer ions' other fillings weren't searched, and one may lie lower.", "The slab is bare and stoichiometric. A learned potential (PET-OMat) chose its cut and starting positions, from which r²SCAN+U relaxed it.", "The remaining notes are on the crystal's structure and ground state.", "In our tests on oxides, the gap in r²SCAN with a U missed measured ones by 0.5 eV on average, and was about as often too wide as too narrow.", "r²SCAN+U can choose the wrong magnetic order, or give one to a crystal that really has none."], "caution": "Some of these results are doubtful; see the notes after them.", "structure": {"cell": {"a": 5.451, "c": 6.68}, "sites": [["Sr", "1a", 0, 0, 0], ["Sr", "2d", "1/3", "2/3", 0.3374], ["Co", "1b", 0, 0, 0.5], ["Ti", "2d", "1/3", "2/3", 0.829], ["O", "3e", 0.5, 0, 0], ["O", "6i", 0.1631, 0.8369, 0.6624]], "relaxed_in": "r²SCAN+U (U = 2.3 eV on Co and 1.4 eV on Ti)", "starting_structure": "a calculated one from the Alexandria database", "slab": {"atoms": 60, "thickness_A": 13.4, "surface_cell": {"a": 5.45, "b": 9.44, "gamma": 90.0}}}, "values": {"surface_energy_J_per_m2": null, "ionisation_energy_eV": null, "electron_affinity_eV": null}, "ground_state": {"method": "r²SCAN+U", "program": "dft", "energy_above_hull_meV_per_atom": 24, "magnetic_order": "antiferromagnetic"}, "notes_on_the_results": {"notes": ["The slab, or the cell that it's set against, may not have kept the crystal's state of spins and orbitals. So its figures are unreliable, and none is given as a value."], "on_the_method": {"known_error": "None applies, since it gives no value."}}, "run_times": {"this_property": ["The learned potential PET-OMat, first guess at the structure, which DFT may not use (30 atoms): 13 s on 4 vCPUs (AMD EPYC).", "The learned potential PET-OMat, screening and relaxations of candidate slabs, 4 runs: from 51 s (at most 96 atoms, 1 face) to 7.6 min (at most 200 atoms, 6 faces) on 16 vCPUs, summing to 15 min.", "r²SCAN+U single point, 13 runs (spin-polarised): from 39 s (30 atoms, 54 k-points) to 16 min (150 atoms, 9 k-points, cell with vacuum) on 16 vCPUs, summing to 54 min.", "r²SCAN+U single point, 2 runs (spin-polarised, cell with vacuum): 40 min (90 atoms, 70 k-points) and 59 min (150 atoms, 49 k-points) on 32 vCPUs (Intel Xeon).", "r²SCAN+U relaxation in a fixed cell, 6 runs (spin-polarised): from 81 s (30 atoms, 54 k-points, 6 steps) to 11 min (90 atoms, 4 k-points, cell with vacuum, 21 steps) on 16 vCPUs, summing to 29 min.", "r²SCAN+U single point with band energies (30 atoms, 24 k-points, bands at 1 k-point, spin-polarised): 10 s on 16 vCPUs (AMD EPYC).", "HSE06 single point with band energies (30 atoms, 24 k-points, bands at 4 k-points, spin-polarised): 4.5 min on 16 vCPUs (Intel Xeon).", "Together these used 80 vCPU-hours.", "These runs were for 4 cuts of its faces together."]}}